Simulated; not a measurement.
{"formula": "CoGa2Se4", "space_group": "I-4", "property": "surface energy and band edges", "of": {"face": "(1 0 3)", "terminations": ["Se, with Co at 0.40 Å beneath it as cut", "Se, with Ga at 0.39 Å beneath it as cut"]}, "method": {"name": "r²SCAN on a slab", "program": "dft"}, "notes": ["The cut breaks 5.5 Ga–Se (2.42 to 2.43 Å) and 1.8 Co–Se (2.42 Å) bonds per nm², for the two new faces together.", "The slab's two sides differ, so its energy and stress are their means, and any pair of numbers is in the order of the terminations.", "The slab is bare and stoichiometric. A learned potential (PET-OMat) chose its cut.", "The remaining notes are on the crystal's structure and ground state.", "r²SCAN can choose the wrong magnetic order, or give one to a crystal that really has none."], "caution": "Some of these results are doubtful; see the notes after them.", "structure": {"cell": {"a": 5.534, "c": 10.927}, "sites": [["Co", "2a", 0, 0, 0], ["Ga", "2b", 0, 0, 0.5], ["Ga", "2c", 0, 0.5, 0.25], ["Se", "8g", 0.2387, 0.2596, 0.8698]], "relaxed_in": "r²SCAN", "starting_structure": "a calculated one from the Alexandria database", "slab": {"atoms": 42, "thickness_A": 18.3, "surface_cell": {"a": 5.53, "b": 10.32, "gamma": 74.4}}}, "values": {"mean_surface_energy_J_per_m2": null, "ionisation_energy_eV": null, "electron_affinity_eV": null}, "ground_state": {"method": "r²SCAN", "program": "dft", "energy_above_hull_meV_per_atom": 0, "magnetic_order": "antiferromagnetic"}, "notes_on_the_results": {"notes": ["As cut, the slab has an electric field inside, from a polar cut or from charge that passes between its sides, and it wasn't relaxed. Another termination of this face needn't have one. Such a field tilts a slab's levels, and makes its energy depend on its thickness. So its figures are unreliable, and none is given as a value.", "The remaining notes are on the crystal's structure and ground state.", "Without a U, the gap in r²SCAN of a compound with moments on an open d shell can be several times too narrow."], "on_the_method": {"known_error": "None applies, since it gives no value."}}, "run_times": {"this_property": ["The learned potential PET-OMat, first guess at the structure, which DFT may not use (14 atoms): 9 s on 4 vCPUs (Intel Xeon).", "The learned potential PET-OMat, screening and relaxations of candidate slabs, 6 runs: from 59 s (at most 96 atoms, 1 face) to 6.9 min (at most 96 atoms, 13 faces) on 16 vCPUs, summing to 14 min.", "r²SCAN single point, 22 runs (spin-polarised): from 9 s (14 atoms, 32 k-points) to 15 min (42 atoms, 60 k-points, cell with vacuum) on 16 vCPUs, summing to 91 min.", "r²SCAN relaxation in a fixed cell, 2 runs (4 k-points, spin-polarised, cell with vacuum): 3.0 min (56 atoms, 6 steps) and 3.3 min (84 atoms, 7 steps) on 16 vCPUs (AMD EPYC).", "r²SCAN single point with band energies (84 atoms, 9 k-points, bands at 14 k-points, spin-polarised, cell with vacuum): 7.8 min on 16 vCPUs (AMD EPYC).", "r²SCAN single point with band energies (14 atoms, 24 k-points, bands at 1 k-point, spin-polarised): 36 s on 4 vCPUs (Intel Xeon).", "HSE06 single point with band energies (14 atoms, 24 k-points, bands at 5 k-points, spin-polarised): 98 s on 16 vCPUs (AMD EPYC).", "HSE06 single point (56 atoms, 4 k-points, spin-polarised, cell with vacuum): 13 min on 16 vCPUs (AMD EPYC).", "Together these used 36 vCPU-hours.", "These runs were for 6 cuts of its faces together."]}}